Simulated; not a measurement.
{"formula": "Ta5W4Mo", "space_group": "P4/mmm", "property": "relaxed structure and formation energy", "method": {"name": "r²SCAN", "program": "dft", "known_error": "On alloys and other crystals with few anions or none in our tests, it missed measured formation enthalpies by 0.05 eV per atom and volumes by 1.5% on average. Its competing phases and elements may have used any of our builds. Put on one zero, their energies agreed within 0.13 meV per atom in nine of ten, but about one magnetic run in fifty ended in another state."}, "notes": ["A learned potential took the relaxation's first steps, and DFT finished it. No distortion of lower symmetry was looked for, except any that an order of spins or orbitals brings, so the crystal may be unstable against one.", "The values with spin–orbit coupling rest on a further run, with no atom moved. All the others leave it out.", "The hull is built from a list of measured and predicted phases of these elements, in the same method. Most of those were relaxed by a learned potential and then loosely by DFT, which in a few left the potential's cell as it was.", "In our tests the cohesive energies of 22 transition metals missed by 0.4 eV per atom on average, and a compound carries its elements' errors in proportion.", "The states at the Fermi level are averaged over about 0.1 eV.", "A label such as Ta1 counts that element's sites, in the structure's order.", "The formation energy is relative to bcc Ta, bcc W and bcc Mo.", "Our list of phases has no other structure of this formula, so none was compared."], "structure": {"cell": {"a": 3.221, "c": 16.165}, "sites": [["Ta", "1a", 0, 0, 0], ["Ta", "2g", 0, 0, 0.2003], ["Ta", "2g", 0, 0, 0.4007], ["W", "2h", 0.5, 0.5, 0.1001], ["W", "2h", 0.5, 0.5, 0.3002], ["Mo", "1d", 0.5, 0.5, 0.5]], "relaxed_in": "r²SCAN", "before_relaxation": {"source": "a calculated one from the Alexandria database", "space_group": "P4/mmm", "cell": {"a": 3.241, "c": 16.196}, "sites": [["Ta", "1a", 0, 0, 0], ["Ta", "2g", 0, 0, 0.2003], ["Ta", "2g", 0, 0, 0.4007], ["W", "2h", 0.5, 0.5, 0.1001], ["W", "2h", 0.5, 0.5, 0.3002], ["Mo", "1d", 0.5, 0.5, 0.5]]}}, "values": {"formation_energy_eV_per_atom": -0.118, "energy_above_hull_meV_per_atom": 10, "cohesive_energy_eV_per_atom": 7.85, "band_gap_eV": 0.0, "states_at_fermi_level_per_eV_per_atom": 0.74, "unenhanced_sommerfeld_coefficient_mJ_per_K2_per_mol_of_atoms": 1.76, "density_g_per_cm3": 17.19, "volume_Å3_per_atom": 16.77, "magnetic_order": "none", "formation_energy_with_spin_orbit_eV_per_atom": -0.118, "band_gap_with_spin_orbit_eV": 0.0, "states_at_fermi_level_with_spin_orbit_per_eV_per_atom": 0.76, "dimensions_of_bonding": 3, "is_polar": false, "nearest_neighbours_Å": {"Ta–Mo": 2.79, "Ta–W": 2.79}, "neighbours": {"Ta1": "8 W at 2.79 Å and 6 Ta (4 at 3.22 and 2 at 3.24 Å)", "Ta2": "8 W (4 at 2.79 and 4 at 2.80 Å) and 6 Ta (4 at 3.22 and 2 at 3.24 Å)", "Ta3": "4 Mo at 2.79 Å, 4 W at 2.80 Å and 6 Ta (1 at 3.21, 4 at 3.22 and 1 at 3.24 Å)", "W1": "8 Ta (4 at 2.79 and 4 at 2.80 Å) and 6 W (4 at 3.22 and 2 at 3.24 Å)", "W2": "8 Ta (4 at 2.79 and 4 at 2.80 Å), 5 W (4 at 3.22 and 1 at 3.24 Å) and 1 Mo at 3.23 Å", "Mo": "8 Ta at 2.79 Å, 4 Mo at 3.22 Å and 2 W at 3.23 Å"}, "lowest_mixture_of_other_formulas": [{"formula": "Ta4W4Mo", "space_group": "P-3m1", "share_of_atoms": 0.45, "formation_energy_eV_per_atom": -0.137, "structure_is_from": "our own calculations"}, {"formula": "TaW", "space_group": "Imma", "share_of_atoms": 0.3, "formation_energy_eV_per_atom": -0.107, "structure_is_from": "OQMD"}, {"formula": "Ta3WMo", "space_group": "C2/m", "share_of_atoms": 0.25, "formation_energy_eV_per_atom": -0.139, "structure_is_from": "Alexandria"}], "energy_above_that_mixture_meV_per_atom": 10}, "notes_on_the_results": {"notes": ["The relaxed crystal is itself among the listed phases, one from Alexandria.", "No lower state came from starting with parallel spins."]}, "run_times": {"relaxation_and_ground_state": ["The learned potential PET-MAD, first guess at the structure, which DFT may not use (10 atoms): 10 s on 4 vCPUs (AMD EPYC).", "r²SCAN single point, 5 runs (10 atoms): from 10 s (50 k-points, spin-polarised) to 20 s (256 k-points, spin-polarised, light settings) on 4 vCPUs (AMD EPYC), summing to 78 s.", "r²SCAN relaxation, 2 runs (10 atoms): 9 s (256 k-points, 5 steps) and 11 s (512 k-points, 4 steps) on 16 vCPUs (AMD EPYC).", "r²SCAN single point with band energies (10 atoms, 288 k-points, bands at 145 k-points): 11 s on 16 vCPUs (AMD EPYC).", "r²SCAN single point with density of states (10 atoms, 162 k-points, 1,296-point k-mesh for the density of states): 19 s on 4 vCPUs (AMD EPYC).", "r²SCAN+SOC single point with density of states (10 atoms, 162 k-points, 1,296-point k-mesh for the density of states): 26 s on 16 vCPUs (AMD EPYC).", "Together these used 22 vCPU-minutes."]}}